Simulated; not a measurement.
{"formula": "GaVO4", "space_group": "C2/m", "property": "point defect", "of": {"defect": "V vacancy"}, "method": {"name": "HSE06 supercell at one k-point, with the atoms held where r²SCAN left them after a search in PBEsol, and corrected for its size", "program": "VASP 6.6.1, with our DFT code for the band gap and the permittivities, and pydefect 0.10.1 for the correction"}, "notes": ["Charges from +3 to −5 were calculated, in a supercell of 96 atoms whose images lie 9.8 Å apart. There, at one mean-value k-point, away from Γ, VASP relaxed 64 defect structures with PBEsol, and then, with r²SCAN, the best at each charge that the defect held. A relaxation stops, often at its first step in the second functional, once it is predicted to gain under 4 meV more in the first or 8 meV in the second, and that gain is counted. One that runs out of steps may have up to 50 meV left. The size correction (after Kumagai and Oba) uses a static permittivity of 16 to 75 by axis.", "Each charge's spin was chosen at a k-point that splits degenerate levels, and in PBEsol unless another came close there, so a higher one may be the true one. Only the nearest neighbours are listed, so longer bonds may be left out.", "The remaining notes are on the crystal's structure and ground state.", "In our tests on thirteen oxides of pentavalent V, the gap in r²SCAN was from 13% narrower than the measured one to 30% wider, and more often wider."], "caution": "Some of these results are doubtful; see the notes after them.", "values": {"host_band_gap_eV": 3.71, "stable_charges": null, "transition_levels": [{"charges": "+3/+2", "above_valence_band_eV": 0.82, "below_conduction_band_eV": 2.89}, {"charges": "+2/0", "above_valence_band_eV": null, "below_conduction_band_eV": null}, {"charges": "0/-1", "above_valence_band_eV": 1.76, "below_conduction_band_eV": 1.95}, {"charges": "-1/-5", "above_valence_band_eV": null, "below_conduction_band_eV": null}]}, "structure": {"cell": {"a": 12.028, "b": 3.615, "c": 6.548, "beta": 107.58}, "sites": [["Ga", "4i", 0.1991, 0, 0.3076], ["V", "4i", 0.0996, 0, 0.7348], ["O", "4i", 0.0488, 0, 0.3491], ["O", "4i", 0.1366, 0, 0.9978], ["O", "4i", 0.2557, 0, 0.6515], ["O", "4i", 0.3712, 0, 0.3046]], "relaxed_in": "r²SCAN", "starting_structure": "a calculated one from the Alexandria database"}, "ground_state": {"method": "r²SCAN", "program": "our DFT code", "energy_above_hull_meV_per_atom": 24, "magnetic_order": "none"}, "notes_on_the_results": {"notes": ["VASP then ran HSE06 on nine of the defect's structures and on the perfect cell, with the atoms held. Those are the states that were stable in r²SCAN or might become so, and the hybrid hasn't tested any other charge. The valence-band top is the perfect cell's highest level, moved by r²SCAN's step from its k-point to the true top, and the gap of 3.7 eV is HSE06's by our DFT code.", "The study in r²SCAN has these doubts. The closed shell at a charge of +1 came out unstable beside a stable open one, from whose structure it wasn't started. So a lower form or spin of it may have been missed, and its energy and levels aren't settled. The closed shell at a charge of −3 came out unstable beside a stable open one, from whose structure it wasn't started. So a lower form or spin of it may have been missed, and its energy and levels aren't settled. With the Fermi level at the conduction-band bottom, Ga on V's site and a distant vacancy of Ga together cost 2.0 eV less, so there this vacancy may turn into such a pair. The hybrid ran only on its structures, so a level beside a charge of +1 and −3 isn't settled here either.", "As the Fermi level rises through the gap, the defect's charge seems to go from +3 to +2, then 0, then −1, then −5. (+3/+2) lies 0.82 eV above the valence-band top and 2.89 eV below the conduction-band bottom. (+2/0) isn't settled, and came out 1.36 eV above the valence-band top and 2.35 eV below the conduction-band bottom. It takes more than one electron at once (negative U), and there the charge +1 lies 0.47 eV higher. (0/−1) lies 1.76 eV above the valence-band top and 1.95 eV below the conduction-band bottom. (−1/−5) isn't settled, and came out 2.72 eV above the valence-band top and 0.99 eV below the conduction-band bottom. It takes more than one electron at once (negative U), and there the charge −2 lies 0.23 eV higher, −3 lies 0.52 eV higher and −4 lies 0.01 eV higher.", "Counting from the valence-band top, the study from r²SCAN's energies, in the same gap, has (+3/+2) at 0.51 eV; (+2/0) at 1.25 eV; (0/−1) at 1.68 eV; (−1/−4) at 2.59 eV; (−4/−5) at 2.66 eV. Not all of that study's levels are settled.", "At a charge of −5, one Ga atom nearby moves 1.1 Å towards the site, and then has 4 O at 1.81 to 1.99 Å, while one other Ga atom moves 1.1 Å towards the site. At a charge of −1, with two unpaired electrons and 94% of the atoms' spin on two O, one O atom nearby moves 1.2 Å, and then has 1 O at 1.22 Å. At a charge of 0, with one unpaired electron and 94% of the atoms' spin on three O, one O atom nearby moves 2.0 Å, into the empty site, and then has 2 O at 1.36 Å. At a charge of +2, with one unpaired electron and 83% of the atoms' spin on two O, one O atom nearby moves 1.3 Å, and then has 2 O at 1.36 to 1.65 Å, while 2 other O atoms move 0.8 to 1.1 Å, and 4 atoms have between them formed 2 O–O bonds of 1.25 to 1.36 Å. At a charge of +3, one O atom nearby moves 1.7 Å, and then has 2 O at 1.43 Å, while one other O atom moves 1.3 Å towards the site, and 5 atoms have between them formed 4 O–O bonds of 1.36 to 1.50 Å.", "At a charge of −2, HSE06 leaves a force of 1.2 eV/Å, net of any in the perfect cell, on an atom of a localised state that misses being stable by 0.23 eV, so that state might gain up to some tenths of an eV by relaxing.", "At a charge of −3 or above, the vacancy's holes can bond the anions around it in many ways. So further starting structures brought those anions together, or moved one towards the empty site. The most promising new structures, if any, were also relaxed in r²SCAN, and count where it finds them clearly lower. A still lower one isn't ruled out. At a charge of −5 the correction for the cell's size is 1.4 eV. It takes the charge as a point, and hasn't been tested here at so high a charge, so what rests on that state is less sure than usual.", "In the study in r²SCAN, the last hole at a charge of +3 is bound hardly more deeply, if at all, than one that traps itself in the perfect crystal, which gains 0.49 eV with its self-interaction avoided. So it may belong or pass to the host, and that charge may not be stable. In such a compound of V, HSE06's gap may be too wide as well as too narrow, and the levels' depths err with it.", "The remaining notes are on the crystal's structure and ground state.", "The crystal lies 24 meV per atom above another structure of this formula, one built by analogy with a form of InVO₄, in space group Cmcm."], "on_the_method": {"known_error": "This sort of defect wasn't checked systematically, but donors' levels deeper than 0.1 eV were 0.3 eV from measured ones on average, and anion vacancies' 0.5 eV."}}, "run_times": {"this_property": ["Our DFT code, r²SCAN single point (12 atoms, 80 k-points): 9 s on 4 vCPUs (Intel Xeon).", "Our DFT code, HSE06 single point with band energies (12 atoms, 80 k-points, bands at 7 k-points): 1.8 min on 16 vCPUs (Intel Xeon).", "Our DFT code, r²SCAN single point with band energies (12 atoms, 196 k-points, bands at 4 k-points): 8 s on 4 vCPUs (Intel Xeon).", "Our DFT code, r²SCAN DFPT Γ-point phonons, permittivity and Born charges with their ground state (12 atoms, 108 k-points, further k-points of its own for the field's response): 27 s on 16 vCPUs (AMD EPYC).", "pydefect, finite-size charge corrections, 80 runs: 2 to 4 s each on 4 vCPUs, summing to 3.0 min.", "Its runs, timed or not, include those on the perfect crystal, and the semilocal search for the defect's structures."]}}